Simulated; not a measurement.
{"formula": "Cr2NiRh", "space_group": "P4/mmm", "property": "magnetic ground state among collinear orders", "method": {"name": "r²SCAN", "program": "dft", "known_error": "On metals of V to Ni other than oxides and halides in our tests, it told rightly whether a magnet has a net moment or is an antiferromagnet in 82 of 96, made strong magnets' net moments 14% too large on average, and gave moments to 13 of 22 that have no magnetic order. Its competing phases and elements may have used any of our builds. Put on one zero, their energies agreed within 0.13 meV per atom in nine of ten, but about one magnetic run in fifty ended in another state."}, "notes": ["The moments are spins alone, and a site's is that within a sphere whose radius is about 0.4 of its atom's shortest bond.", "r²SCAN puts the magnetic metals Cr, Fe and Co too low in energy beside many of their compounds, so one that has been made can seem unstable, most of all where that element is among its competing phases.", "Plain r²SCAN's moments in the antiferromagnetic metals that we tested were about right where the measured ones are large, but 1 to 2 μB too high where those are about 2 μB or less. Plain r²SCAN also gives moments, small or large, to many metals that have no magnetic order.", "r²SCAN's large moments on Cr made several metals' volumes over 5% too large in our tests."], "caution": "Some of these results are doubtful; see the notes after them.", "structure": {"cell": {"a": 3.683, "c": 3.715}, "sites": [["Cr", "2e", 0, 0.5, 0.5], ["Ni", "1a", 0, 0, 0], ["Rh", "1c", 0.5, 0.5, 0]], "relaxed_in": "r²SCAN", "starting_structure": "a calculated one from the Alexandria database"}, "values": {"magnetic_order": "antiferromagnetic", "kind_of_order_is_decided_in_this_method": true, "net_moment_μB_per_formula_unit": 0.0, "site_moments_μB": {"Cr": [2.71, -2.71]}, "list_of_orders_from_another_structure_or_filling": [{"order": "the ground state's order (spins opposed in all of the Cr–Cr pairs at 2.60 Å and none at 3.71 Å)", "energy_meV_per_magnetic_atom": -520}, {"order": "spins opposed in all of the Cr–Cr pairs at 2.60 Å and all at 3.71 Å", "energy_meV_per_magnetic_atom": -355}, {"order": "spins opposed in half of the Cr–Cr pairs at 2.60 Å and all at 3.71 Å", "energy_meV_per_magnetic_atom": -325}, {"order": "spins opposed in half of the Cr–Cr pairs at 2.60 Å and none at 3.71 Å", "energy_meV_per_magnetic_atom": -228}, {"order": "parallel spins", "energy_meV_per_magnetic_atom": 0}]}, "ground_state": {"method": "r²SCAN", "program": "dft", "energy_above_hull_meV_per_atom": 5}, "notes_on_the_results": {"notes": ["By their coarse meshes of k-points, the list's energies can be several meV off.", "The runs in the list of orders had another structure, spin state or filling of the orbitals than the ground state, so their energies don't measure the coupling of its spins.", "Spins are opposed in all of the Cr–Cr pairs at 2.60 Å and in none at 3.68 Å. The spins form alternating (100) layers, 1.8 Å apart.", "This is the lowest state found from 23 collinear starts. The list's distances and energies, per Cr, are from rougher runs with fewer k-points, on one structure close to the final one. With the two compared states relaxed and with the full k-points, this state lies 287 meV per Cr below parallel spins. The list leaves out further states, from −59 up.", "Parallel spins gain 155 meV per Cr when they are relaxed from the opposed order's symmetrised structure and larger moments. The comparison of the orders is with that state."]}}